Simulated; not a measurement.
{"formula": "CaV2O6·4H2O", "space_group": "P-1", "property": "elastic stiffness", "method": {"name": "r²SCAN, from the stresses under strains of about 1% with the atoms relaxed, at 0 K", "program": "dft", "known_error": "In our tests of r²SCAN on semiconductors and insulators without moments, the bulk modulus was typically 6% from the measured one (167 crystals), and the shear modulus 4%, mostly too high (57)."}, "notes": ["The constants are the independent ones, in Voigt's notation, with x along a and y in the plane of a and b.", "The first three moduli are a polycrystal's, as Hill's means of Reuss's and Voigt's bounds, and they give the sound speeds and the Debye temperature. The hydrostatic bulk modulus is a single crystal's, in the limit of zero pressure. The minimum conductivity is Cahill's estimate of what vibrations alone would carry in the same solid fully disordered, at high temperature, and isn't the crystal's.", "An elastically stable crystal can still have unstable vibrations.", "The remaining notes are on the crystal's structure and ground state.", "In our tests on thirteen oxides of pentavalent V, the gap in r²SCAN was from 13% narrower than the measured one to 30% wider, and more often wider."], "values": {"bulk_modulus_GPa": 45.3, "shear_modulus_GPa": 17.6, "young_modulus_GPa": 46.7, "poisson_ratio": 0.33, "elastically_stable": true, "elastic_constants_GPa": {"C11": 73.6, "C12": 24.1, "C13": 53.9, "C22": 57.1, "C23": 30.9, "C33": 87.5, "C44": 24.7, "C55": 23.8, "C66": 12.1, "C14": -6.4, "C15": -1.2, "C16": 0.5, "C24": 2.9, "C25": 3.8, "C26": -5.8, "C34": -12.9, "C35": 4.0, "C36": -5.3, "C45": -1.1, "C46": -1.0, "C56": -1.6}, "density_g_per_cm3": 2.47, "hydrostatic_bulk_modulus_GPa": 42.2, "bulk_modulus_bounds_GPa": [42.2, 48.4], "shear_modulus_bounds_GPa": [15.7, 19.4], "universal_anisotropy_index": 1.3, "bulk_over_shear_modulus": 2.58, "young_moduli_along_x_y_z_GPa": [37.7, 41.7, 38.7], "linear_compressibilities_along_x_y_z_per_TPa": [6.84, 13.7, 3.24], "longitudinal_sound_speed_km_per_s": 5.28, "transverse_sound_speed_km_per_s": 2.67, "mean_sound_speed_km_per_s": 2.99, "debye_temperature_K": 414, "minimum_lattice_thermal_conductivity_W_per_m_K": 1.3}, "measured": ["Measured: density 2.4 g/cm³ (rossite, calculated from X-ray cell).", "Measured: density 2.45 g/cm³ (rossite)."], "structure": {"cell": {"a": 6.855, "b": 8.402, "c": 8.684, "alpha": 66.19, "beta": 78.64, "gamma": 65.87}, "sites": [["Ca", "2i", 0.1518, 0.3388, 0.3493], ["V", "2i", 0.1054, 0.1191, 0.8309], ["V", "2i", 0.3629, 0.9376, 0.1694], ["O", "2i", 0.0162, 0.6646, 0.1822], ["O", "2i", 0.0791, 1.0059, 0.1156], ["O", "2i", 0.1197, 0.6834, 0.779], ["O", "2i", 0.182, 0.1259, 0.636], ["O", "2i", 0.2122, 0.5152, 0.5085], ["O", "2i", 0.3065, 0.0297, 0.316], ["O", "2i", 0.2992, 0.3821, 0.064], ["O", "2i", 0.3772, 0.0133, 0.9164], ["O", "2i", 0.4513, 0.71, 0.264], ["O", "2i", 0.4586, 0.7857, 0.6159], ["H", "2i", 0.0483, 0.7883, 0.8183], ["H", "2i", 0.2479, 0.7048, 0.7152], ["H", "2i", 0.2295, 0.4909, 0.9664], ["H", "2i", 0.2832, 0.5941, 0.4219], ["H", "2i", 0.3185, 0.4325, 0.5949], ["H", "2i", 0.4324, 0.3129, 0.0199], ["H", "2i", 0.4174, 0.8507, 0.4973], ["H", "2i", 0.3967, 0.8939, 0.6514]], "relaxed_in": "r²SCAN", "starting_structure": "a measured one from the Crystallography Open Database"}, "ground_state": {"method": "r²SCAN", "program": "dft", "energy_above_hull_meV_per_atom": 4, "magnetic_order": "none"}, "run_times": {"this_property": ["r²SCAN relaxation in a fixed cell for the elastic constants, 13 runs (42 atoms, 60 k-points): from 29 s to 49 s (both of those: 8 steps) on 16 vCPUs (AMD EPYC), summing to 8.3 min."]}}